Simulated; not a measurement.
{"formula": "ZrMnSn", "space_group": "P6_3/mmc", "property": "magnetic ground state among collinear orders", "method": {"name": "r²SCAN", "program": "dft", "known_error": "On metals of V to Ni other than oxides and halides in our tests, it told rightly whether a magnet has a net moment or is an antiferromagnet in 82 of 96, made strong magnets' net moments 14% too large on average, and gave moments to 13 of 22 that have no magnetic order. Its competing phases and elements may have used any of our builds. Put on one zero, their energies agreed within 0.13 meV per atom in nine of ten, but about one magnetic run in fifty ended in another state."}, "notes": ["The moments are spins alone, and a site's is that within a sphere whose radius is about 0.4 of its atom's shortest bond.", "The values with spin–orbit coupling rest on a further run, with no atom moved and the spins started along c. All the others leave it out.", "Moments that are too large can reverse the polarisation's sign, as they do in iron.", "In our tests r²SCAN made most magnetic metals' net moments too large, a few by over half. A weak moment can be several times too large, and even a large one may not be real.", "r²SCAN's large moments on Mn made several metals' volumes over 5% too large in our tests."], "caution": "Some of these results are doubtful; see the notes after them.", "structure": {"cell": {"a": 4.698, "c": 6.145}, "sites": [["Zr", "2a", 0, 0, 0], ["Mn", "2c", "1/3", "2/3", 0.25], ["Sn", "2d", "1/3", "2/3", 0.75]], "relaxed_in": "r²SCAN", "starting_structure": "a calculated one from the Alexandria database"}, "values": {"magnetic_order": "ferromagnetic", "kind_of_order_is_decided_in_this_method": true, "net_moment_μB_per_formula_unit": 3.42, "magnetisation_T": 0.68, "site_moments_μB": {"Zr": -0.26, "Mn": 3.74}, "spin_polarisation_at_fermi_level_percent": -7, "with_spin_orbit": {"sizes_of_spin_moments_μB": {"Zr": 0.27, "Mn": 3.74}, "net_spin_moment_μB_per_formula_unit": 3.39}, "without_it_on_the_same_k_points": {"sizes_of_spin_moments_μB": {"Zr": 0.27, "Mn": 3.74}, "net_spin_moment_μB_per_formula_unit": 3.4}, "list_of_orders": [{"order": "parallel spins", "energy_meV_per_magnetic_atom": 0}, {"order": "spins opposed in 1/3 of the Mn–Mn pairs at 4.09 Å, 2/3 at 4.71 Å and 2/3 at 6.23 Å", "energy_meV_per_magnetic_atom": 54}, {"order": "spins opposed in 1/3 of the Mn–Mn pairs at 4.09 Å, 2/3 at 4.71 Å and all at 6.23 Å", "energy_meV_per_magnetic_atom": 68}, {"order": "spins opposed in half of the Mn–Mn pairs at 4.09 Å, 2/3 at 4.71 Å and half at 6.23 Å", "energy_meV_per_magnetic_atom": 71}, {"order": "spins opposed in all of the Mn–Mn pairs at 4.09 Å, none at 4.71 Å and all at 6.23 Å", "energy_meV_per_magnetic_atom": 352}]}, "ground_state": {"method": "r²SCAN", "program": "dft", "energy_above_hull_meV_per_atom": 43}, "notes_on_the_results": {"notes": ["By their coarse meshes of k-points, the list's energies can be several meV off.", "The polarisation is averaged over about 0.1 eV, and is negative since it favours the minority spin.", "The crystal lies 43 meV per atom above another structure of this formula, one from our own calculations in space group P-62m.", "The opposed moments on Zr are too small to count in the order's name, and over 0.5 μB they would make it ferrimagnetic.", "This is the lowest state found from eight collinear starts. The list's distances and energies, per Mn, are from rougher runs with fewer k-points, on the structure relaxed from parallel spins. With the two compared states relaxed and with the full k-points, the best other state of short period (spins opposed in half of the pairs at 4.09 Å, 2/3 at 4.71 Å and half at 6.23 Å) lies 60 meV per Mn higher. An order that turns over less often, as with two layers up and two down, or unevenly, as with one spin in four, lies closer to parallel spins, at +54 meV per Mn in the rougher runs, but isn't counted as the best other state. The list leaves out further states, from +79 up."]}}